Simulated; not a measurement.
{"formula": "Mg3Hg2Se5", "space_group": "I-4m2", "property": "band gap", "method": {"name": "HSE06, without phonons or spin–orbit coupling, but for the values that name the coupling", "program": "dft", "known_error": "In our tests on 150 semiconductors to which it gave 1 to 4 eV, HSE06 missed the measured gap by 0.3 eV on average, and was up to about 1 eV too narrow in ionic ones."}, "notes": ["The change that spin–orbit coupling makes to the gap is from HSE06 made self-consistent with it.", "In our tests on 16 gaps under 4 eV, HSE06 with the coupling was 0.2 eV narrower than measured on average, and it can be 1 eV narrower in an ionic crystal."], "structure": {"cell": {"a": 4.263, "c": 29.93}, "sites": [["Mg", "2a", 0, 0, 0], ["Mg", "4e", 0, 0, 0.4035], ["Hg", "4e", 0, 0, 0.1972], ["Se", "2c", 0, 0.5, 0.25], ["Se", "4f", 0, 0.5, 0.0483], ["Se", "4f", 0, 0.5, 0.6441]], "relaxed_in": "r²SCAN+rVV10", "starting_structure": "a calculated one, made by putting other elements into a structure from the Materials Project or the Crystallography Open Database and relaxing it with the learned potential PET-OMat"}, "values": {"band_gap_eV": 1.45, "gap_type": "direct", "valence_top_at": "Γ", "conduction_bottom_at": "Γ", "least_direct_gap_eV": 1.45, "band_gap_with_spin_orbit_eV": 1.34, "least_direct_gap_with_spin_orbit_eV": 1.34}, "ground_state": {"method": "r²SCAN+rVV10", "program": "dft", "energy_above_hull_meV_per_atom": 32, "band_gap_eV": 0.98, "band_gap_with_spin_orbit_eV": 0.9, "magnetic_order": "none"}, "run_times": {"this_property": ["HSE06 single point with band energies (10 atoms, 81 k-points, bands at 1 k-point): 86 s on 16 vCPUs (AMD EPYC).", "HSE06 single point (10 atoms, 25 k-points): 15 s on 16 vCPUs (AMD EPYC).", "HSE06+SOC single point (10 atoms, 25 k-points): 1.8 min on 16 vCPUs (AMD EPYC).", "Together these used 56 vCPU-minutes."]}}